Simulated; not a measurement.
{"formula": "Li4CaBi2", "space_group": "R-3m", "property": "Bader charges", "method": {"name": "r²SCAN, with Bader's analysis of the density", "program": "our DFT code", "known_error": "In our tests on over 100 crystals, our DFT code's and VASP's mean charges of an element differed by 0.01 e in the median, and by about 0.3 e at most, in perchlorates, where our DFT code's match a calculation with all the electrons."}, "notes": ["A Bader charge is not an oxidation state: in a salt it's usually smaller, and in an alloy it also counts how the atoms share the space.", "Our own script averages the atoms' charges, and gives any maximum of the density on a bond between two like atoms of a non-metal or metalloid to those atoms.", "The values leave out spin–orbit coupling.", "The remaining notes are on the crystal's structure and ground state.", "Without spin–orbit coupling, the gap in r²SCAN of a compound of Pb, Bi or Po can be far wider than the real one, as it is in PbTe and Bi₂Te₃.", "With spin–orbit coupling a gap in r²SCAN is usually too narrow, so it needn't be nearer the real one than the gap without."], "structure": {"cell": {"a": 4.763, "c": 24.786}, "sites": [["Li", "6c", 0, 0, 0.1358], ["Li", "6c", 0, 0, 0.4213], ["Ca", "3a", 0, 0, 0], ["Bi", "6c", 0, 0, 0.2528]], "relaxed_in": "r²SCAN", "starting_structure": "a calculated one from the Alexandria database"}, "values": {"mean_charges_e": {"Li": 0.86, "Ca": 1.41, "Bi": -2.42}, "mean_basin_volumes_Å3": {"Li": 4.2, "Ca": 16.1, "Bi": 64.7}}, "ground_state": {"method": "r²SCAN", "program": "our DFT code", "energy_above_hull_meV_per_atom": 9, "magnetic_order": "none"}, "run_times": {"this_property": ["Our DFT code, r²SCAN single point with Bader charges (7 atoms, 256 k-points): 7 s on 4 vCPUs (Intel Xeon)."]}}